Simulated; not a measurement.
{"formula": "Ca4SiP4", "space_group": "P4_2/nmc", "property": "band gap under pressure", "method": {"name": "r²SCAN, from cells of slightly less and more volume with the shape and atoms relaxed, at 0 K", "program": "dft", "known_error": "In our tests of r²SCAN on nine mostly stiff crystals without moments, the gap's dE/d ln V was on average 1.0 eV from the measured one and its dE/dP 7 meV per GPa, though a soft crystal's error per GPa can be many times that."}, "caution": "The crystal's structure or ground state is in some doubt; see the notes after the results.", "values": {"gap_slope_with_pressure_meV_per_GPa": -31.4, "gap_slope_with_log_volume_eV": 1.87, "least_direct_gap_slope_with_log_volume_eV": 1.91, "hydrostatic_bulk_modulus_GPa": 59.5}, "structure": {"origin_choice": 2, "cell": {"a": 8.256, "c": 6.116}, "sites": [["Ca", "8g", 0.25, 0.0196, 0.5696], ["Si", "2a", 0.75, 0.25, 0.75], ["P", "8g", 0.25, 0.5224, 0.0435]], "relaxed_in": "r²SCAN", "starting_structure": "a calculated one from the Alexandria database"}, "ground_state": {"method": "r²SCAN", "program": "dft", "energy_above_hull_meV_per_atom": 29, "band_gap_eV": 0.81, "magnetic_order": "none"}, "notes_on_the_results": {"notes": ["With 2% less and more volume (steps of 0.02 in ln V), and the shape and atoms relaxed, the pressure changes by +1.25 and −1.14 GPa, which is a bulk modulus of 59.5 GPa. Each 1% of volume changes a by 0.29% and c by 0.42%.", "The r²SCAN gap changes by −38 meV when squeezed and by +37 meV when stretched, so dE/d ln V is 1.87 eV and dE/dP is −31.4 meV per GPa.", "The least direct gap changes by −38 meV when squeezed and by +38 meV when stretched, so its dE/d ln V is 1.91 eV and its dE/dP is −32.0 meV per GPa.", "The remaining notes are on the crystal's structure and ground state.", "The crystal lies 29 meV per atom above another structure of this formula, one from the Materials Project in space group P-43n.", "At its size, the gap in r²SCAN is typically 20 to 40% too narrow, by our tests, and can be under half the real one."]}, "run_times": {"this_property": ["r²SCAN relaxation in a fixed cell, 5 runs (18 atoms, 96 k-points): from 9 s (1 step) to 14 s (4 steps) on 16 vCPUs (AMD EPYC), summing to 57 s.", "r²SCAN single point with band energies (18 atoms, 54 k-points, bands at 22 k-points): 17 s on 4 vCPUs (AMD EPYC).", "r²SCAN single point with band energies, 2 runs (18 atoms, 54 k-points, bands at 31 k-points): 8 to 9 s each on 16 vCPUs (AMD EPYC).", "Together these used 21 vCPU-minutes."]}}